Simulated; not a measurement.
{"formula": "La2Mg4RhCu", "space_group": "Amm2", "property": "relaxed structure and formation energy", "method": {"name": "r²SCAN", "program": "dft", "known_error": "On alloys and other crystals with few anions or none in our tests, it missed measured formation enthalpies by 0.05 eV per atom and volumes by 1.5% on average. Its competing phases and elements may have used one too. Put on one zero, their energies agreed within 0.13 meV per atom in nine of ten, but about one magnetic run in fifty ended in another state."}, "notes": ["A learned potential took the relaxation's first steps, and DFT finished it. No distortion of lower symmetry was looked for, except any that an order of spins or orbitals brings, so the crystal may be unstable against one.", "The hull is built from a list of measured and predicted phases of these elements, in the same method. Most of those were relaxed by a learned potential and then loosely by DFT, which in a few left the potential's cell as it was.", "In our tests the cohesive energies of 22 transition metals missed by 0.4 eV per atom on average, and a compound carries its elements' errors in proportion.", "The states at the Fermi level are averaged over about 0.1 eV.", "A label such as La1 counts that element's sites, in the structure's order.", "The formation energy is relative to double hcp La, hcp Mg, fcc Rh and fcc Cu.", "Our list of phases has no other structure of this formula, so none was compared."], "values": {"formation_energy_eV_per_atom": -0.335, "energy_above_hull_meV_per_atom": 0, "cohesive_energy_eV_per_atom": 3.34, "band_gap_eV": 0.0, "states_at_fermi_level_per_eV_per_atom": 0.51, "unenhanced_sommerfeld_coefficient_mJ_per_K2_per_mol_of_atoms": 1.2, "density_g_per_cm3": 4.84, "volume_Å3_per_atom": 23.22, "magnetic_order": "none", "dimensions_of_bonding": 3, "is_polar": true, "nearest_neighbours_Å": {"La–Rh": 2.64, "Mg–Cu": 2.77, "Mg–Rh": 2.77, "La–Cu": 2.93}, "neighbours": {"La1": "3 Rh (1 at 2.64 and 2 at 3.32 Å) and 10 Mg (2 at 3.38, 4 at 3.47 and 4 at 3.48 Å)", "La2": "3 Cu (1 at 2.93 and 2 at 3.11 Å) and 10 Mg (2 at 3.36, 4 at 3.50 and 4 at 3.51 Å)", "Mg1": "2 Rh at 2.77 Å, 1 Cu at 2.77 Å, 4 Mg (2 at 3.05, 1 at 3.20 and 1 at 3.33 Å) and 5 La (1 at 3.38, 2 at 3.47 and 2 at 3.50 Å)", "Mg2": "2 Cu at 2.84 Å, 1 Rh at 2.86 Å, 4 Mg (2 at 3.05, 1 at 3.26 and 1 at 3.33 Å) and 5 La (1 at 3.36, 2 at 3.48 and 2 at 3.51 Å)", "Rh": "3 La (1 at 2.64 and 2 at 3.32 Å) and 6 Mg (4 at 2.77 and 2 at 2.86 Å)", "Cu": "6 Mg (2 at 2.77 and 4 at 2.84 Å) and 3 La (1 at 2.93 and 2 at 3.11 Å)"}, "lowest_mixture_of_other_formulas": [{"formula": "LaMgRh", "space_group": "Pnma", "share_of_atoms": 0.375, "formation_energy_eV_per_atom": -0.62, "structure_is_from": "the Materials Project"}, {"formula": "LaMg3", "space_group": "Fm-3m", "share_of_atoms": 0.333, "formation_energy_eV_per_atom": -0.152, "structure_is_from": "the Materials Project"}, {"formula": "LaMg2Cu", "space_group": "Cmcm", "share_of_atoms": 0.167, "formation_energy_eV_per_atom": -0.171, "structure_is_from": "OQMD"}, {"formula": "MgCu2", "space_group": "Fd-3m", "share_of_atoms": 0.125, "formation_energy_eV_per_atom": -0.126, "structure_is_from": "the Materials Project"}], "energy_above_that_mixture_meV_per_atom": -7}, "structure": {"cell": {"a": 8.22, "b": 4.409, "c": 10.252}, "sites": [["La", "2a", 0, 0, 0], ["La", "2b", 0.5, 0, 0.1098], ["Mg", "4c", 0.1944, 0, 0.7096], ["Mg", "4c", 0.3016, 0, 0.3962], ["Rh", "2a", 0, 0, 0.2579], ["Cu", "2b", 0.5, 0, 0.8238]], "relaxed_in": "r²SCAN", "before_relaxation": {"source": "a calculated one from the Open Quantum Materials Database", "space_group": "Amm2", "cell": {"a": 8.321, "b": 4.273, "c": 10.386}, "sites": [["La", "2a", 0, 0, 0], ["La", "2b", 0.5, 0, 0.1224], ["Mg", "4c", 0.1949, 0, 0.7157], ["Mg", "4c", 0.3041, 0, 0.4074], ["Rh", "2a", 0, 0, 0.2873], ["Cu", "2b", 0.5, 0, 0.8345]]}}, "notes_on_the_results": {"notes": ["No lower state came from starting with parallel spins."]}, "run_times": {"relaxation_and_ground_state": ["The learned potential PET-MAD, first guess at the structure, which DFT may not use (8 atoms): 10 s on 4 vCPUs (Intel Xeon).", "r²SCAN single point, 5 runs (8 atoms): from 25 s (240 k-points, light settings) to 34 s (72 k-points, spin-polarised) on 4 vCPUs (AMD EPYC), summing to 2.4 min.", "r²SCAN relaxation (8 atoms, 240 k-points, 8 steps): 23 s on 16 vCPUs (AMD EPYC).", "r²SCAN single point with band energies (8 atoms, 240 k-points, bands at 222 k-points): 23 s on 16 vCPUs (AMD EPYC).", "Together these used 23 vCPU-minutes."]}}